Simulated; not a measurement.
{"subject": "Segregation of Ti to the coincidence interface of Mo(110) with Si-terminated 3C-SiC(111)", "series": ["Guests at the coincidence interface of Mo(110) with Si-terminated 3C-SiC(111), in which the guest changes", "Ti at the interfaces of Mo (bcc), in which the other material or the faces that meet changes"], "method": "Plane-wave PAW r²SCAN, at a cutoff of 450 eV, with no spin–orbit coupling, zero-point energy or entropy. The periodic cell has 150 sites and one guest for every 0.84 nm² of the interface, 8.2 Å from its images. Its size is fixed, and its second interface, whose atoms are held, is 13.0 Å away across the Mo. The learned potential PET-MAD proposed forms at the interface from 26 starts. r²SCAN relaxed 7 of those forms, mostly the likeliest to be lowest. The perfect crystal, in a cell of 128 sites, was searched likewise. The starts had the guest both on sites and in holes, and an atom that it replaces goes to the perfect crystal. A guest beside a vacancy wasn't tried, and a large one may lie lower there. Nor was it tried on the sites of the SiC or inside that, where it may lie lower. Relaxations ran to 0.015 eV/Å, looser than the program's default, on 5 k-points with a Gaussian smearing of 0.25 eV. Each energy is a single point on 30 k-points, at a smearing of 0.15 eV, with a search for lower electronic states, extrapolated to no smearing. In those the program solves a few k-points and interpolates to the rest, which isn't its default, and the search's trials take a coarser mesh. The other cells' meshes are about as dense. The other methods are such single points on r²SCAN's lowest structures, scaled to their own volume of Mo: PBEsol (390 eV, lengths × 0.9932) and RPBE (390 eV, lengths × 1.008). Neighbours are an element's atoms up to 1.25 times as far as its nearest. A segregation energy is a form's energy less that of the guest's lowest form in the perfect crystal, so a negative one means that the interface binds it. Whether the guest would dissolve or precipitate isn't tested.", "known_errors": "In our tests on 6 cases at interfaces, twice the area moved the lowest segregation energy by 0.04 eV on average (8% of the mean size, and at most 0.11 eV), and the change in the work of separation by 0.07 eV on average (8% of the mean size, and at most 0.18 eV). Harder searches on other potentials found a form over 0.05 eV lower, in the bulk or at the interface, in none of 20 random cases, and on the faces in 4 of 20. None of those tests had a compound wire or SiO2. ", "lab_check": "Too few measurements could be compared to pass or fail our segregation energies at interfaces. Against the only one, a loosely measured enthalpy at Al's interface with Al₂O₃, r²SCAN bound the guest too weakly, by 57% of the measured size.", "clean_interface": {"method": "r²SCAN", "surface_cells_of_wire_and_partner": [6, 5], "angle_between_their_shortest_lattice_vectors_deg": 19.5, "wire_strain_percent": 0, "partner_principal_strains_percent": [2.3, 0.2], "wire_thickness_A": 13.0, "partner_thickness_A": 10.2, "wire_atoms_in_a_full_layer": 12, "wire_atoms_added_at_the_interface": -2, "wires_outer_layers": [{"atoms": 10, "spacing_from_the_partners_first_layer_A": 1.9}], "pairs_across_the_interface": {"Mo-C": {"shortest_A": 2.52, "within_2.76_A": {"pairs_per_nm2": 11.9, "mean_A": 2.53}}, "Mo-Si": {"shortest_A": 2.52, "within_3.18_A": {"pairs_per_nm2": 35.6, "mean_A": 2.62}}}, "work_of_separation_J_m2": 4.15, "parted_face": "The faces keep the interface's own arrangement or number of atoms, so they aren't both perfect.", "work_of_adhesion_against_a_perfect_face_J_m2": 3.71, "work_of_parting_one_layer_within_the_wire_J_m2": 5.89, "found_by": "learned potentials' searches over translations and the number of the wire's atoms, with the lowest forms relaxed in r²SCAN. The orientation and termination were chosen, and the interface was kept sharp."}, "in_the_perfect_crystal": [{"form": "in place of Mo", "r²SCAN": {"site_without_the_guest": {"neighbours": "14 Mo at a mean 2.91 Å", "Voronoi_volume_A3": 15.6}, "guest_to_neighbours_A": {"Mo": [2.74, 2.74, 2.74, 2.74, 2.74, 2.74, 2.74, 2.74, 3.14, 3.14, 3.14, 3.14, 3.14, 3.14]}, "guest_Voronoi_volume_A3": 15.8, "largest_move_of_the_host_A": 0.01, "guest_Bader_charge_e": 1.2, "guest_Hirshfeld_moment_muB": 0.0}, "PBEsol": {"guest_Hirshfeld_moment_muB": 0.0}, "RPBE": {"guest_Hirshfeld_moment_muB": 0.0}}], "at_the_interface": [{"form": "in place of Mo, 0.9 Å from the plane (the roomiest site)", "such_places_per_nm2": 2.37, "r²SCAN": {"site_without_the_guest": {"neighbours": "1 C at a mean 2.52 Å, 3 Si at a mean 2.62 Å and 8 Mo at a mean 3.00 Å", "Voronoi_volume_A3": 16.7}, "guest_to_neighbours_A": {"C": [2.48], "Si": [2.63, 2.63, 2.64], "Mo": [2.65, 2.67, 2.99, 3.04, 3.2, 3.23, 3.24, 3.29, 3.3]}, "guest_Voronoi_volume_A3": 17.1, "largest_move_of_the_host_A": 0.08, "guest_Bader_charge_e": 1.26, "guest_Hirshfeld_moment_muB": 0.0, "segregation_energy_eV": -0.19}, "PBEsol": {"guest_Hirshfeld_moment_muB": 0.0}, "RPBE": {"guest_Hirshfeld_moment_muB": 0.0}}, {"form": "in place of Mo, 0.9 Å from the plane", "such_places_per_nm2": 2.37, "r²SCAN": {"site_without_the_guest": {"neighbours": "1 C at a mean 2.52 Å, 3 Si at a mean 2.63 Å and 8 Mo at a mean 2.99 Å", "Voronoi_volume_A3": 16.7}, "guest_to_neighbours_A": {"C": [2.52], "Si": [2.59, 2.67, 2.72], "Mo": [2.63, 2.88, 2.98, 3.01, 3.02, 3.06, 3.18, 3.24, 3.29]}, "guest_Voronoi_volume_A3": 17.0, "largest_move_of_the_host_A": 0.05, "guest_Bader_charge_e": 1.26, "guest_Hirshfeld_moment_muB": 0.0, "segregation_energy_eV": -0.18}}, {"form": "in place of Mo, 0.9 Å from the plane", "such_places_per_nm2": 2.37, "r²SCAN": {"site_without_the_guest": {"neighbours": "5 Mo at a mean 2.85 Å, 3 Si at a mean 2.63 Å and 1 C at a mean 2.53 Å", "Voronoi_volume_A3": 16.7}, "guest_to_neighbours_A": {"Mo": [2.47, 2.85, 3.03, 3.04, 3.08], "C": [2.5], "Si": [2.59, 2.62, 2.74]}, "guest_Voronoi_volume_A3": 17.3, "largest_move_of_the_host_A": 0.11, "guest_Bader_charge_e": 1.24, "guest_Hirshfeld_moment_muB": 0.0, "segregation_energy_eV": -0.17}}, {"form": "in place of Mo, 1.0 Å from the plane", "such_places_per_nm2": 2.37, "r²SCAN": {"site_without_the_guest": {"neighbours": "6 Mo at a mean 2.93 Å, 1 C at a mean 2.54 Å and 3 Si at a mean 2.63 Å", "Voronoi_volume_A3": 16.4}, "guest_to_neighbours_A": {"C": [2.52], "Mo": [2.53, 3.0, 3.01, 3.01, 3.06, 3.06], "Si": [2.57, 2.65, 2.72]}, "guest_Voronoi_volume_A3": 16.8, "largest_move_of_the_host_A": 0.07, "guest_Bader_charge_e": 1.26, "guest_Hirshfeld_moment_muB": 0.0, "segregation_energy_eV": -0.17}}, {"form": "in place of Mo, 0.9 Å from the plane", "such_places_per_nm2": 2.37, "r²SCAN": {"site_without_the_guest": {"neighbours": "3 Mo at a mean 2.71 Å, 1 C at a mean 2.53 Å and 3 Si at a mean 2.62 Å", "Voronoi_volume_A3": 16.5}, "guest_to_neighbours_A": {"C": [2.48], "Mo": [2.5, 2.83, 2.94, 3.07, 3.1], "Si": [2.58, 2.64, 2.67]}, "guest_Voronoi_volume_A3": 16.8, "largest_move_of_the_host_A": 0.07, "guest_Bader_charge_e": 1.24, "guest_Hirshfeld_moment_muB": 0.0, "segregation_energy_eV": -0.11}}, {"form": "in place of Mo, 3.2 Å from the plane", "such_places_per_nm2": 2.37, "r²SCAN": {"site_without_the_guest": {"neighbours": "9 Mo at a mean 2.78 Å", "Voronoi_volume_A3": 16.0}, "guest_to_neighbours_A": {"Mo": [2.52, 2.72, 2.74, 2.76, 2.76, 2.8, 2.83, 3.0, 3.02, 3.13]}, "guest_Voronoi_volume_A3": 16.3, "largest_move_of_the_host_A": 0.06, "guest_Bader_charge_e": 1.18, "guest_Hirshfeld_moment_muB": 0.0, "segregation_energy_eV": 0.22}}, {"form": "in place of Mo, 3.2 Å from the plane (the tightest site)", "such_places_per_nm2": 2.37, "r²SCAN": {"site_without_the_guest": {"neighbours": "13 Mo at a mean 2.90 Å", "Voronoi_volume_A3": 15.9}, "guest_to_neighbours_A": {"Mo": [2.63, 2.7, 2.7, 2.72, 2.78, 2.78, 2.81, 2.93, 2.99, 3.12, 3.16, 3.22, 3.24]}, "guest_Voronoi_volume_A3": 16.2, "largest_move_of_the_host_A": 0.06, "guest_Bader_charge_e": 1.18, "guest_Hirshfeld_moment_muB": 0.0, "segregation_energy_eV": 0.29}}], "lowest_form": {"segregation_energy_eV": {"r²SCAN": -0.19, "PBEsol": -0.12, "RPBE": -0.15}, "agreement": "The methods agree on the sign. In r²SCAN, PBEsol and RPBE the interface binds the guest. They span 0.07 eV, or 37% of the largest."}, "cohesion": {"method": "The cell is parted between its two materials by 13 Å of vacuum, with a dipole correction, and relaxed. The change in the work of separation is the guest's energy on the faces less that in its lowest form at the interface (Rice and Wang's measure), so a positive one strengthens it and a negative one embrittles it. This is ideal brittle parting, with no plasticity, and it matters only as far as the guest gathers there. r²SCAN relaxed 9 of the potential's forms on the faces. Some places that would also draw an added Mo atom out of the perfect crystal aren't counted for an added guest. The two materials stay joined at the cell's second interface.", "lab_check": "This sort missed its lab check, of the sign of a guest's effect on adhesion. With the guest in the lowest form that counted on either face, r²SCAN (in some cases r²SCAN+rVV10) had the right sign in 12 of 13 cases where it lowers a measured adhesion, and in 6 of 11 where it raises one (3 of 11 before we found values on oxides' faces unsound, and stopped counting them). With the guest kept on the wire's face those were 9 of 13 and 9 of 11. Most of the measurements are loose, and a bare face can be far more reactive than a real one.", "doubts": ["Some of these results are doubtful; see the notes after them."], "with_the_guest_on_the_face_of_the_wire": {"form": "in place of Mo, in the outermost plane of the face of Mo", "r²SCAN": {"site_without_the_guest": {"neighbours": "10 Mo at a mean 2.84 Å"}, "guest_to_neighbours_A": {"Mo": [2.68, 2.69, 2.72, 2.72, 2.73, 2.81, 3.06, 3.07, 3.09, 3.12]}, "largest_move_of_the_host_A": 0.08, "guest_Bader_charge_e": 1.05, "guest_Hirshfeld_moment_muB": 0.0, "change_in_work_function_eV": -0.03, "segregation_energy_eV": -0.13}, "PBEsol": {"guest_Hirshfeld_moment_muB": 0.0}, "RPBE": {"guest_Hirshfeld_moment_muB": 0.0}, "change_in_work_of_separation_eV_per_guest": {"r²SCAN": 0.06, "PBEsol": -0.03, "RPBE": 0.03}, "at_this_coverage": {"r²SCAN": {"J_m2": 0.01, "percent_of_the_clean_work": 0.3}}, "agreement": "In r²SCAN it raises the work of separation of the interface. In PBEsol and RPBE the value is within 0.05 eV of zero. They span 0.09 eV, or 150% of the largest."}, "with_the_guest_on_the_face_of_the_other_material": {"form": "added, 1.7 Å beyond the outermost plane of the face of SiC", "r²SCAN": {"guest_to_neighbours_A": {"C": [2.36], "Si": [2.45, 2.49, 2.5]}, "largest_move_of_the_host_A": 0.05, "guest_Bader_charge_e": 1.06, "guest_Hirshfeld_moment_muB": 0.9, "change_in_work_function_eV": -1.3, "segregation_energy_eV": 0.56}, "PBEsol": {"guest_Hirshfeld_moment_muB": 0.66}, "RPBE": {"guest_Hirshfeld_moment_muB": 0.76}, "change_in_work_of_separation_eV_per_guest": {"r²SCAN": 0.75, "PBEsol": 0.65, "RPBE": 0.59}, "at_this_coverage": {"r²SCAN": {"J_m2": 0.14, "percent_of_the_clean_work": 3.4}}, "agreement": "The methods agree on the sign. In r²SCAN, PBEsol and RPBE it raises the work of this parting, which isn't the easiest. They span 0.16 eV, or 21% of the largest."}, "notes_on_the_results": {"doubts": ["In r²SCAN, PBEsol and RPBE, on the faces, the cell without the guest is magnetic, and the guest can change its moments."]}}, "structure": {"about": "The lowest form at the interface, relaxed in r²SCAN, in Å, from the guest outwards. The interface is normal to z.", "cell": [[-2.729, 7.718, 0.0], [-10.914, 0.0, 0.0], [0.109, -0.55, 23.147]], "atoms": "Ti 0.00 0.00 0.00; C -0.01 -0.01 2.48; Si -0.95 1.56 1.89; Si 1.81 -0.02 1.91; Si -0.91 -1.58 1.90; Mo 1.37 -0.12 -2.26; Mo -1.42 -0.13 -2.26; Mo 2.61 1.46 0.00; Mo -2.63 -1.53 0.01; Mo -0.09 3.19 0.01; Mo -2.88 1.46 -0.01; Mo 2.85 -1.54 0.00; Mo 0.16 -3.28 0.03; Mo 0.50 2.37 -2.24; Mo -0.58 -2.64 -2.23; C 0.00 3.08 2.54; Mo -2.23 2.49 -2.21; C 2.72 1.52 2.53; C 0.00 -3.11 2.54; C -2.74 1.52 2.52; C -2.72 -1.56 2.53; Si 1.81 3.07 1.89; C 2.74 -1.55 2.53; Si 1.82 -3.08 1.94; Mo 2.15 -2.71 -2.20; Si -3.65 -0.03 1.91; Si 0.00 -0.01 4.40; Mo 4.05 -0.12 -2.20; Mo 3.21 2.50 -2.20; Mo -4.09 -0.14 -2.20; Mo -0.49 1.15 -4.48; Mo 0.42 -1.41 -4.49; Mo -3.29 -2.74 -2.18; Si 4.52 1.52 1.91; Mo 2.27 1.14 -4.47; Si -3.67 3.07 1.91; Si -3.63 -3.10 1.95; Si 4.56 -1.57 1.92; Mo -2.32 -1.40 -4.46; C 0.92 1.52 5.01; C 0.92 -1.55 5.02; C -1.80 -0.01 5.02; Si 0.01 3.07 4.42; Si 0.01 -3.10 4.43; Si -2.72 1.53 4.42; Si 2.74 1.53 4.42; Si -2.72 -1.56 4.43; Si 2.74 -1.55 4.42; Mo 5.45 0.00 0.01; Mo -3.20 1.15 -4.48; Mo 3.14 -1.41 -4.47; Mo -4.95 2.37 -2.23; Mo 4.87 -2.65 -2.23; Mo 1.32 3.73 -4.47; Mo -1.39 3.73 -4.47; C -5.46 -0.02 2.53; C -1.80 3.07 5.02; C -1.80 -3.09 5.02; C 3.65 -0.01 5.03; Mo -5.61 3.10 0.02; Mo 5.66 -3.17 0.03; C -5.46 3.06 2.55; Mo 4.97 1.15 -4.46; C 5.46 -3.11 2.54; Mo 1.33 -0.14 -6.69; Mo -1.39 -0.13 -6.70; C -4.53 1.52 5.03; C 3.66 3.07 5.03; C 3.66 -3.09 5.02; C -4.53 -1.56 5.03; Si -5.45 -0.02 4.42; Mo 4.07 3.73 -4.46; Mo 0.44 2.43 -6.68; Mo -4.13 3.74 -4.47; Si 0.93 1.53 6.92; Si 0.93 -1.55 6.93; Si -1.80 0.00 6.94; Mo -0.49 -2.71 -6.67; Mo -2.31 2.45 -6.68; Mo 5.88 -1.41 -4.47; Mo 2.24 -2.71 -6.69; Si -5.44 3.07 4.43; Si 5.47 -3.10 4.43; C -0.86 1.53 7.54; C -0.89 -1.54 7.55; C 1.84 -0.02 7.55; Mo 3.16 2.45 -6.68; Si -1.79 3.07 6.93; Si -1.79 -3.09 6.92; Mo 4.07 -0.13 -6.70; Si 3.66 0.00 6.94; Mo -4.13 -0.14 -6.69; Mo -3.22 -2.71 -6.69; C 1.84 3.07 7.49; C 1.86 -3.09 7.52; C -3.61 -0.02 7.55; Si -4.52 1.53 6.93; Si 3.66 3.07 6.93; Si 3.67 -3.09 6.92; Si -4.53 -1.55 6.94; Mo -5.02 2.43 -6.69; Mo 4.97 -2.71 -6.67; C -3.61 3.07 7.50; C -3.59 -3.09 7.53; C 4.57 -1.54 7.56; C 4.59 1.53 7.54; Mo -0.50 1.16 -8.91; Mo 0.45 -1.41 -8.94; Mo 2.23 1.14 -8.95; Mo -2.29 -1.43 -8.90; Mo 3.17 -1.43 -8.90; Mo -3.23 1.14 -8.95; Si -0.88 1.56 9.46; Si -0.86 -1.57 9.47; Si 1.86 0.01 9.46; Mo 1.32 3.71 -8.90; Mo -1.38 3.73 -8.89; Si 1.86 3.09 9.40; Si 1.83 -3.10 9.41; Si -3.59 0.01 9.46; C 0.06 0.00 10.15; Mo 4.96 1.16 -8.91; C 0.04 -3.12 9.93; C -2.69 1.56 9.96; C 2.77 1.56 9.96; Mo 4.08 3.73 -8.89; Mo -4.14 3.71 -8.91; C 0.07 3.10 10.05; Si -3.60 3.09 9.40; Si -3.63 -3.10 9.41; Si 4.57 1.56 9.46; C -2.71 -1.55 10.18; Si 4.59 -1.57 9.47; C 2.75 -1.55 10.18; Mo 5.90 -1.41 -8.94; Mo 1.32 -0.15 -11.08; Mo -1.37 -0.14 -11.13; Mo -0.42 -2.71 -11.08; Mo 0.33 2.44 -11.18; C -5.40 0.00 10.15; Mo -2.38 2.43 -11.07; Mo 2.35 -2.70 -11.14; Mo 3.08 2.43 -11.07; C 5.50 -3.12 9.93; C -5.39 3.10 10.05; Mo -4.13 -0.15 -11.08; Mo 4.09 -0.14 -11.13; Mo -3.11 -2.70 -11.14; Mo 5.04 -2.71 -11.08; Mo -5.13 2.44 -11.18"}, "run_times": ["relaxations with the learned potential PET-MAD, which propose the guest's sites, 3 runs (128 to 150 atoms): 99 to 119 s each on 16 vCPUs (AMD EPYC, Intel Xeon).", "r²SCAN relaxation, 13 runs (128 to 150 atoms): 177 to 800 s each on 8 vCPUs (AMD EPYC, Intel Xeon).", "r²SCAN single point, with a search for lower electronic states, in the DFT code, 9 runs (128 to 150 atoms): 340 to 692 s each on 16 vCPUs (AMD EPYC).", "r²SCAN single point, with a search for lower electronic states, in the DFT code, 3 runs (128 to 150 atoms): 35 to 99 s each on one H200.", "PBEsol stresses of the perfect crystal, for its lattice, in the DFT code (1 atoms): 5 s on 16 vCPUs (AMD EPYC).", "PBEsol single point, with a search for lower electronic states, in the DFT code, 3 runs (128 to 150 atoms): 203 to 1,962 s each on 16 vCPUs (AMD EPYC, Intel Xeon).", "PBEsol single point, with a search for lower electronic states, in the DFT code, 3 runs (128 to 150 atoms): 18 to 75 s each on one H200.", "RPBE stresses of the perfect crystal, for its lattice, in the DFT code (1 atoms): 4 s on 16 vCPUs (AMD EPYC).", "RPBE single point, with a search for lower electronic states, in the DFT code, 3 runs (128 to 150 atoms): 233 to 1,687 s each on 16 vCPUs (AMD EPYC, Intel Xeon).", "RPBE single point, with a search for lower electronic states, in the DFT code, 3 runs (128 to 150 atoms): 19 to 63 s each on one H200.", "r²SCAN relaxation, 2 runs (150 atoms): 17 to 28 s each on one H200.", "r²SCAN relaxation, 14 runs (150 to 151 atoms): 324 to 3,041 s each on 16 vCPUs (AMD EPYC, Intel Xeon, Intel Xeon 6975P-C).", "r²SCAN single point, with a search for lower electronic states, in the DFT code, 8 runs (150 to 151 atoms): 938 to 2,132 s each on 32 vCPUs (AMD EPYC 9755, Intel Xeon).", "PBEsol single point, with a search for lower electronic states, in the DFT code, 2 runs (150 to 151 atoms): 36 to 58 s each on one H100.", "RPBE single point, with a search for lower electronic states, in the DFT code, 2 runs (150 to 151 atoms): 43 to 62 s each on one H100."]}